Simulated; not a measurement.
{"fragment": "NH3", "formula": "H3N", "covered_by": "acac*, 5 in the cell, or 3.1 a nm²", "abbreviations": {"acac": "acetylacetonate, C5H7O2"}, "face": "Ir(111)", "about": "Part of a network of reactions for the thermal atomic layer deposition of Ir on itself. The slab was cut from the crystal at rev-vdW-DF2's lattice (a = 3.859 Å), and is 11.1 Å thick, with its lowest 67% of atoms held. In rev-vdW-DF2's tests of this slab with Cl, CO and an adatom, a finer k-mesh than the energies' moved an energy of adsorption by up to 0.02 eV (1.0%), a wider cell (where the site was the same) by 0.05 eV (2.3%), and more held layers by 0.06 eV (2.9%), where the percentages are of those energies' mean size.", "method": "Plane-wave PAW DFT in our DFT code. rev-vdW-DF2 made the structures and vibrations, from starts that learned potentials proposed, and r²SCAN+rVV10, optB88-vdW and RPBE are single points on those structures. optB88-vdW is close kin to rev-vdW-DF2, so their agreement shows little. RPBE has no dispersion, so it binds large fragments too weakly, to the slab and to each other. A star marks what is adsorbed. Energies are electronic, with no zero-point energy unless they say so. PET-MAD ran with D3 dispersion. The slab is Ir150, with its lowest 100 atoms held, in a cell of 1.61 nm² by 30 Å, with a dipole correction. Its k-mesh is 2×2 shifted for structures and 3×3 shifted for energies, which are extrapolated from a Gaussian smearing of 0.2 eV. Each energy had a search for lower electronic states. rev-vdW-DF2's also tested for a magnet, and the other methods have spin only where it found one. In a bond or a structure the slab's atoms are marked (s) and the layer's (l), and z is from the slab's highest atom under the layer alone. Atoms count as bonded within 1.22 times the sum of their covalent radii plus 0.1 Å, and hollows of different stacking aren't told apart. Wavenumbers are with the slab held still, so by the reduced mass the stretch of a bond to one of its atoms is too low, by up to about half where that atom is much the lighter. The layer is held still too, so the stretch of a heavy atom's bond to one of its light atoms can be several times too low. The layer's copies are spectators, and whatever the equation names is added to them. Every structure has that same count, which stay whole on the slab but are arranged anew, and its energy is taken against the layer alone, as its own search arranged it, which needn't be the lowest way. What is added can squeeze the spectators into the rest of a small cell, which can cost more than on a wide face at this coverage. Only a metal atom that is added, bare or in a complex, may bond to spectators, and not if one of its ligands is their like. Any other bond to one counts as another species, and so as another step. Whether such a layer would form, or last at a process's temperature, isn't tested here.", "the_layer_alone_in_rev-vdW-DF2": {"copies_by_their_bonds": {"C to 1 Ir; O to 1 Ir (×2)": 3, "C to 1 Ir (×2); O to 1 Ir (×2)": 2}}, "known_errors": ["Against 9 binding energies of H, O and small molecules on Ru, Rh and Ir, derived from measurements, the mean absolute error was 0.33 eV (29% of the mean size) in rev-vdW-DF2, 0.49 (43%) in r²SCAN+rVV10, 0.33 (29%) in optB88-vdW and 0.29 (25%) in RPBE. In rev-vdW-DF2, all of them were too strong. RPBE's error is mostly that of NH₃ and two alkanes, which it binds too weakly or not at all. In rev-vdW-DF2, 7 differences between them of over 0.2 eV (0.61 on average) were 25% off, and 100% had the right sign. So rev-vdW-DF2 missed our pass mark (0.2 eV and 25%, with differences under 50% off and 85% right in sign). Trends between faces are barely tested. No measured case had a halogen, a precursor or a large ligand, or was on Mo or a compound.", "That check is of clean faces. Among spectators only two values were checked, water's binding among O on Ru and CO's barrier to burning among O on Rh (with 0.44 of a layer, against the measured 0.5), and the mean absolute error was 0.18 eV (20% of the mean size) in rev-vdW-DF2, 0.33 (37%) in r²SCAN+rVV10, 0.18 (21%) in optB88-vdW and 0.27 (30%) in RPBE. These are too few for a pass.", "A lower arrangement may exist. A fragment that is no step's reactant has seldom had such a start.", "Of 161 random states and tops on covered faces, a search twice as long from another seed found one lower by over 0.1 eV for 29 (18%), by 1.12 eV at most, and only a higher one for 25. It found one for 1 of the 2 that had none.", "In 14 random cases with no spin in the narrower cells, VASP's r²SCAN+rVV10 gave the saddles' heights over their two ends within 0.008 eV of this program's on average (1.0% of their mean size), and 0.04 eV at worst."], "search": "The learned potential PET-MAD relaxed 56 starts, and then 32 changes to the lowest. Some were set aside, as two spectators came within bonding distance (3 starts); a spectator broke up (1 start). Another learned potential relaxed the lowest again. DFT relaxed 4 of the proposed structures.", "reaction": "NH3(g) → NH3*", "its_energy_eV": {"covered": {"rev-vdW-DF2": -0.84, "r²SCAN+rVV10": -1.07, "optB88-vdW": -0.72, "RPBE": 0.05, "range": "1.12 eV, 167% of their mean size (0.35 eV without RPBE)", "signs": "differ, but only by RPBE's"}, "clean": {"rev-vdW-DF2": -1.3, "r²SCAN+rVV10": -1.48, "optB88-vdW": -1.28, "RPBE": -0.74}}, "rise_from_the_clean_face_eV": {"rev-vdW-DF2": 0.47, "r²SCAN+rVV10": 0.41, "optB88-vdW": 0.55, "RPBE": 0.78, "range": "0.37 eV, 67% of their mean size (0.14 eV without RPBE)", "signs": "agree"}, "in_rev-vdW-DF2": {"bonded": "N to 1 Ir", "bonded_on_the_clean_face": "N to 1 Ir", "bonds_to_the_slab_Å": {"N1–Ir(s)": [2.13]}, "own_bonds_Å": {"N1–H2": 1.03, "N1–H3": 1.02, "N1–H4": 1.04}, "bader_charge_e": 0.24, "bader_charges_e": {"N1": -1.01, "H2": 0.43, "H3": 0.38, "H4": 0.45}, "work_function_eV": {"the_layer_alone": 3.24, "with_it": 2.99}, "wavenumbers_cm-1": "214 256 301 422 778 855 1209 1543 1596 3107 3358 3441", "to_the_nearest_spectators_Å": ["H4–O(l) 1.82", "H2–O(l) 2.15", "H2–O(l) 2.25"], "structure_Å": "N1 0.00 0.00 2.02; H2 -0.35 0.91 2.34; H3 -0.60 -0.74 2.39; H4 0.99 -0.13 2.29; Ir(s) -0.02 -0.07 -0.11; O(l) 2.74 -0.45 1.93; O(l) -1.58 2.65 2.05; O(l) 1.19 2.51 1.98"}, "notes": ["Some of the clean face's values are from a cell of another width."], "run_times": ["a search for a fragment's layers with the learned potential PET-MAD (276 atoms): 7,503 s on 16 vCPUs (AMD EPYC).", "anneals by molecular dynamics, and relaxations with a learned potential, and not DFT (220 atoms): 168 s on one shared H100.", "relaxations with a learned potential, and not DFT, 2 runs (220 to 224 atoms): 2 to 5 s each on one shared H100.", "rev-vdW-DF2 relaxation of a slab in our DFT code, 9 runs (220 to 224 atoms): 433 to 2,105 s each on 16 vCPUs (AMD EPYC, Intel Xeon).", "a run of our DFT code that needed more memory (220 atoms): 724 s on 32 vCPUs (AMD EPYC).", "rev-vdW-DF2 single point on a slab in our DFT code, with a search for lower electronic states (220 atoms): 925 s on 60 vCPUs (Intel Xeon).", "a search for a fragment's poses with the learned potential PET-MAD (154 atoms): 183 s on 16 vCPUs (AMD EPYC).", "a search for a fragment's poses among spectators with the learned potential PET-MAD (224 atoms): 1,528 s on 16 vCPUs (Intel Xeon).", "rev-vdW-DF2 single point on a slab in our DFT code, with a search for lower electronic states, 2 runs (220 to 224 atoms): 1,162 to 3,268 s each on 32 vCPUs (Intel Xeon).", "r²SCAN+rVV10 single point on a slab in our DFT code, with a search for lower electronic states, 2 runs (220 to 224 atoms): 454 to 532 s each on 32 vCPUs (AMD EPYC, Intel Xeon).", "optB88-vdW single point on a slab in our DFT code, with a search for lower electronic states, 2 runs (220 to 224 atoms): 193 to 425 s each on 32 vCPUs (Intel Xeon).", "RPBE single point on a slab in our DFT code, with a search for lower electronic states, 2 runs (220 to 224 atoms): 122 to 128 s each on 32 vCPUs (AMD EPYC).", "rev-vdW-DF2 single point on a slab in our DFT code, with a search for lower electronic states (220 atoms): 176 s on 16 vCPUs (AMD EPYC).", "rev-vdW-DF2 force constants of an adsorbate by finite differences in our DFT code (224 atoms): 1,500 s on 16 vCPUs (AMD EPYC)."]}